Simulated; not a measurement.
{"formula": "Ba3VO5", "space_group": "I4/mcm", "property": "shifts of the vibrations at Γ with pressure", "method": {"name": "harmonic modes at Γ, from force constants by displacements in r²SCAN+U, in cells with 2% less and more volume, with the shape and atoms relaxed, in the same magnetic order", "program": "The DFT code, with our own scripts for the modes and their slopes", "known_error": "We haven't tested a magnet's slopes against measurement, but in 14 insulators without moments, half of 62 measured slopes, all under 10 cm⁻¹ per GPa, were met within 0.4."}, "notes": ["A Grüneisen parameter is −d ln ν/d ln V, and a slope is that times the frequency over the bulk modulus, both at zero pressure and 0 K.", "A line whose frequency is imaginary or zero is given no shift.", "Under 50 cm⁻¹ neither a Grüneisen parameter nor a slope counts as a value, since a small error in the forces can change them much.", "In our tests, two codes' Grüneisen parameters differed by up to 0.15 for lines above 170 cm⁻¹, and mostly by up to 0.4 for those from 90 to 150, and none under 90 was compared. For a line near 90 cm⁻¹ that pressure softens fast, they were −5.9 and −4.4.", "Polar modes are taken at their transverse frequencies.", "A negative frequency is an imaginary one.", "Wavevectors q are in the reciprocal axes of the conventional cell.", "The remaining notes are on the crystal's structure and ground state.", "r²SCAN+U can choose the wrong magnetic order, or give one to a crystal that really has none.", "A U can give moments to a compound with one d electron that really has none, as it does the metal SrVO₃, and VO₂, whose ions really pair."], "caution": "Some of these results are doubtful; see the notes after them.", "values": {"highest_mode_slope_cm-1_per_GPa": null, "highest_mode_gruneisen_parameter": null, "least_gruneisen_parameter_of_modes_from_50_cm-1": null, "modes": [{"frequency_cm-1": -85, "symmetry": "A1u", "allowed_in": "neither Raman nor infrared", "gruneisen_parameter": null, "slope_cm-1_per_GPa": null, "kinetic_energy_and_motion": "O 100%; bends VO₄ groups"}, {"frequency_cm-1": -66, "symmetry": "A2u", "allowed_in": "infrared", "gruneisen_parameter": null, "slope_cm-1_per_GPa": null, "kinetic_energy_and_motion": "Ba 51%, O 47%"}, {"frequency_cm-1": 37, "symmetry": "A2g", "allowed_in": "neither Raman nor infrared", "gruneisen_parameter": null, "slope_cm-1_per_GPa": null, "kinetic_energy_and_motion": "Ba 93%"}, {"frequency_cm-1": 56, "symmetry": "Eg", "allowed_in": "Raman", "gruneisen_parameter": null, "slope_cm-1_per_GPa": null, "kinetic_energy_and_motion": "Ba 98%"}, {"frequency_cm-1": 67, "symmetry": "B1g", "allowed_in": "Raman", "gruneisen_parameter": null, "slope_cm-1_per_GPa": null, "kinetic_energy_and_motion": "Ba 100%"}, {"frequency_cm-1": 70, "symmetry": "Eu", "allowed_in": "infrared", "gruneisen_parameter": null, "slope_cm-1_per_GPa": null, "kinetic_energy_and_motion": "Ba 83%, O 17%"}, {"frequency_cm-1": 77, "symmetry": "B1g", "allowed_in": "Raman", "gruneisen_parameter": null, "slope_cm-1_per_GPa": null, "kinetic_energy_and_motion": "O 100%; bends VO₄ groups"}, {"frequency_cm-1": 81, "symmetry": "Eg", "allowed_in": "Raman", "gruneisen_parameter": null, "slope_cm-1_per_GPa": null, "kinetic_energy_and_motion": "Ba 74%, V 17%"}, {"frequency_cm-1": 99, "symmetry": "B1u", "allowed_in": "neither Raman nor infrared", "gruneisen_parameter": null, "slope_cm-1_per_GPa": null, "kinetic_energy_and_motion": "Ba 100%"}, {"frequency_cm-1": 106, "symmetry": "Eu", "allowed_in": "infrared", "gruneisen_parameter": null, "slope_cm-1_per_GPa": null, "kinetic_energy_and_motion": "O 80%, Ba 18%; turns VO₄ groups"}, {"frequency_cm-1": 107, "symmetry": "A2g", "allowed_in": "neither Raman nor infrared", "gruneisen_parameter": null, "slope_cm-1_per_GPa": null, "kinetic_energy_and_motion": "O 61%, Ba 39%; turns VO₄ groups"}, {"frequency_cm-1": 108, "symmetry": "A1g", "allowed_in": "Raman", "gruneisen_parameter": null, "slope_cm-1_per_GPa": null, "kinetic_energy_and_motion": "Ba 100%"}, {"frequency_cm-1": 117, "symmetry": "Eu", "allowed_in": "infrared", "gruneisen_parameter": null, "slope_cm-1_per_GPa": null, "kinetic_energy_and_motion": "Ba 60%, O 28%"}, {"frequency_cm-1": 123, "symmetry": "B2u", "allowed_in": "neither Raman nor infrared", "gruneisen_parameter": null, "slope_cm-1_per_GPa": null, "kinetic_energy_and_motion": "O 100%; turns VO₄ groups"}, {"frequency_cm-1": 125, "symmetry": "B2g", "allowed_in": "Raman", "gruneisen_parameter": null, "slope_cm-1_per_GPa": null, "kinetic_energy_and_motion": "Ba 71%, V 16%"}, {"frequency_cm-1": 127, "symmetry": "Eg", "allowed_in": "Raman", "gruneisen_parameter": null, "slope_cm-1_per_GPa": null, "kinetic_energy_and_motion": "O 72%, Ba 19%"}, {"frequency_cm-1": 128, "symmetry": "Eu", "allowed_in": "infrared", "gruneisen_parameter": null, "slope_cm-1_per_GPa": null, "kinetic_energy_and_motion": "Ba 59%, O 35%"}, {"frequency_cm-1": 157, "symmetry": "A2u", "allowed_in": "infrared", "gruneisen_parameter": null, "slope_cm-1_per_GPa": null, "kinetic_energy_and_motion": "O 68%, Ba 16%, V 16%"}, {"frequency_cm-1": 165, "symmetry": "Eg", "allowed_in": "Raman", "gruneisen_parameter": null, "slope_cm-1_per_GPa": null, "kinetic_energy_and_motion": "O 75%, V 21%; turns VO₄ groups"}, {"frequency_cm-1": 169, "symmetry": "A2u", "allowed_in": "infrared", "gruneisen_parameter": null, "slope_cm-1_per_GPa": null, "kinetic_energy_and_motion": "Ba 55%, O 38%"}, {"frequency_cm-1": 185, "symmetry": "A2g", "allowed_in": "neither Raman nor infrared", "gruneisen_parameter": null, "slope_cm-1_per_GPa": null, "kinetic_energy_and_motion": "Ba 68%, O 32%"}, {"frequency_cm-1": 196, "symmetry": "B2g", "allowed_in": "Raman", "gruneisen_parameter": null, "slope_cm-1_per_GPa": null, "kinetic_energy_and_motion": "O 46%, Ba 28%, V 26%; shifts VO₄ groups"}, {"frequency_cm-1": 240, "symmetry": "Eu", "allowed_in": "infrared", "gruneisen_parameter": null, "slope_cm-1_per_GPa": null, "kinetic_energy_and_motion": "O 94%"}, {"frequency_cm-1": 266, "symmetry": "Eu", "allowed_in": "infrared", "gruneisen_parameter": null, "slope_cm-1_per_GPa": null, "kinetic_energy_and_motion": "O 67%, V 31%; bends VO₄ groups"}, {"frequency_cm-1": 271, "symmetry": "A1u", "allowed_in": "neither Raman nor infrared", "gruneisen_parameter": null, "slope_cm-1_per_GPa": null, "kinetic_energy_and_motion": "O 100%"}, {"frequency_cm-1": 286, "symmetry": "B1u", "allowed_in": "neither Raman nor infrared", "gruneisen_parameter": null, "slope_cm-1_per_GPa": null, "kinetic_energy_and_motion": "O 100%; bends VO₄ groups"}, {"frequency_cm-1": 298, "symmetry": "Eg", "allowed_in": "Raman", "gruneisen_parameter": null, "slope_cm-1_per_GPa": null, "kinetic_energy_and_motion": "O 68%, V 26%; bends VO₄ groups"}, {"frequency_cm-1": 344, "symmetry": "A2u", "allowed_in": "infrared", "gruneisen_parameter": null, "slope_cm-1_per_GPa": null, "kinetic_energy_and_motion": "O 70%, V 29%; bends VO₄ groups"}, {"frequency_cm-1": 353, "symmetry": "Eu", "allowed_in": "infrared", "gruneisen_parameter": null, "slope_cm-1_per_GPa": null, "kinetic_energy_and_motion": "O 86%"}, {"frequency_cm-1": 356, "symmetry": "A1g", "allowed_in": "Raman", "gruneisen_parameter": null, "slope_cm-1_per_GPa": null, "kinetic_energy_and_motion": "O 100%; bends VO₄ groups"}, {"frequency_cm-1": 391, "symmetry": "B2g", "allowed_in": "Raman", "gruneisen_parameter": null, "slope_cm-1_per_GPa": null, "kinetic_energy_and_motion": "O 77%, V 22%; bends VO₄ groups"}, {"frequency_cm-1": 639, "symmetry": "Eg", "allowed_in": "Raman", "gruneisen_parameter": null, "slope_cm-1_per_GPa": null, "kinetic_energy_and_motion": "O 72%, V 27%; stretches V–O antisymmetrically"}, {"frequency_cm-1": 650, "symmetry": "Eu", "allowed_in": "infrared", "gruneisen_parameter": null, "slope_cm-1_per_GPa": null, "kinetic_energy_and_motion": "O 79%, V 21%; stretches V–O antisymmetrically"}, {"frequency_cm-1": 744, "symmetry": "A2u", "allowed_in": "infrared", "gruneisen_parameter": null, "slope_cm-1_per_GPa": null, "kinetic_energy_and_motion": "O 62%, V 37%; stretches V–O antisymmetrically"}, {"frequency_cm-1": 748, "symmetry": "B2g", "allowed_in": "Raman", "gruneisen_parameter": null, "slope_cm-1_per_GPa": null, "kinetic_energy_and_motion": "O 64%, V 36%; stretches V–O antisymmetrically"}, {"frequency_cm-1": 766, "symmetry": "A1g", "allowed_in": "Raman", "gruneisen_parameter": null, "slope_cm-1_per_GPa": null, "kinetic_energy_and_motion": "O 100%; stretches V–O symmetrically"}, {"frequency_cm-1": 767, "symmetry": "B1u", "allowed_in": "neither Raman nor infrared", "gruneisen_parameter": null, "slope_cm-1_per_GPa": null, "kinetic_energy_and_motion": "O 100%; stretches V–O symmetrically"}], "bulk_modulus_GPa": 77, "percent_change_of_axes_for_1_percent_of_volume": {"a": 0.41, "c": 0.17}}, "structure": {"cell": {"a": 7.269, "c": 11.891}, "sites": [["Ba", "4a", 0, 0, 0.25], ["Ba", "8h", 0.1796, 0.6796, 0], ["V", "4b", 0, 0.5, 0.25], ["O", "4c", 0, 0, 0], ["O", "16l", 0.1358, 0.6358, 0.344]], "relaxed_in": "r²SCAN+U (U = 1 eV on V)", "starting_structure": "a calculated one from the Materials Project"}, "ground_state": {"method": "r²SCAN+U", "program": "dft", "energy_above_hull_meV_per_atom": 0, "magnetic_order": "antiferromagnetic", "kind_of_order_is_decided_in_this_method": false}, "notes_on_the_results": {"notes": ["An imaginary frequency means that in r²SCAN+U the crystal would distort along that vibration. Moving the atoms along the vibration at 85i cm⁻¹ would lower the space group to I422.", "No shift counts as a value, since the structure is unstable as calculated.", "Its harmonic spectrum, by frozen waves, has a mode of 91i cm⁻¹ at the zone-boundary point q = (0, 0, 1), so the crystal may distort at 0 K, and all of this is for the undistorted structure.", "The remaining notes are on the crystal's structure and ground state.", "The magnetic order is undecided, since the lowest states are too close to rank with confidence.", "The gap depends on the order: in r²SCAN+U and on the same k-points, another state, with a net moment of 1.0 μB per formula unit, has a gap that is 0.17 eV narrower."]}, "run_times": {"this_property": ["r²SCAN+U relaxation in a fixed cell, 5 runs (18 atoms, 5×5×5 k-mesh, spin-polarised): from 16 s (1 step) to 49 s (4 steps) on 16 vCPUs, summing to 2.1 min.", "r²SCAN+U finite-difference Γ-point phonons with their ground state, 3 runs (18 atoms, 75 k-points, spin-polarised): 4.5 to 6.7 min each on 16 vCPUs, summing to 17 min.", "Together these used 5.0 vCPU-hours."]}}